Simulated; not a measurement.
{"formula": "MnRhPdPt", "space_group": "Pmmm", "property": "magnetic ground state among collinear orders", "method": {"name": "r²SCAN", "program": "dft", "known_error": "On metals of V to Ni other than oxides and halides in our tests, it told rightly whether a magnet has a net moment or is an antiferromagnet in 82 of 96, made strong magnets' net moments 14% too large on average, and gave moments to 13 of 22 that have no magnetic order. Its competing phases and elements may have used any of our builds. Put on one zero, their energies agreed within 0.13 meV per atom in nine of ten, but about one magnetic run in fifty ended in another state."}, "notes": ["The moments are spins alone, and a site's is that within a sphere whose radius is about 0.4 of its atom's shortest bond.", "The values with spin–orbit coupling rest on a further run, with no atom moved and the spins started along c. All the others leave it out.", "Plain r²SCAN's moments in the antiferromagnetic metals that we tested were about right where the measured ones are large, but 1 to 2 μB too high where those are about 2 μB or less. Plain r²SCAN also gives moments, small or large, to many metals that have no magnetic order."], "caution": "Some of these results are doubtful; see the notes after them.", "values": {"magnetic_order": "antiferromagnetic", "kind_of_order_is_decided_in_this_method": true, "net_moment_μB_per_formula_unit": 0.0, "site_moments_μB": {"Mn": [4.03, -4.03]}, "with_spin_orbit": {"sizes_of_spin_moments_μB": {"Mn": 4.02}}, "without_it_on_the_same_k_points": {"sizes_of_spin_moments_μB": {"Mn": 4.03}}, "list_of_orders": [{"order": "the ground state's order (spins opposed in all of the Mn–Mn pairs at 3.87 Å and none at 3.88 Å)", "energy_meV_per_magnetic_atom": -67}, {"order": "spins opposed in none of the Mn–Mn pairs at 3.87 Å and all at 3.88 Å", "energy_meV_per_magnetic_atom": -60}, {"order": "spins opposed in half of the Mn–Mn pairs at 3.87 Å and none at 3.88 Å", "energy_meV_per_magnetic_atom": -12.1}, {"order": "parallel spins", "energy_meV_per_magnetic_atom": 0}]}, "structure": {"cell": {"a": 3.865, "b": 3.834, "c": 3.909}, "sites": [["Mn", "1a", 0, 0, 0], ["Rh", "1f", 0.5, 0.5, 0], ["Pd", "1d", 0.5, 0, 0.5], ["Pt", "1g", 0, 0.5, 0.5]], "relaxed_in": "r²SCAN", "starting_structure": "a calculated one from the Open Quantum Materials Database"}, "ground_state": {"method": "r²SCAN", "program": "dft", "energy_above_hull_meV_per_atom": 56}, "notes_on_the_results": {"notes": ["By their coarse meshes of k-points, the list's energies can be several meV off.", "Spins are opposed in all of the Mn–Mn pairs at 3.83 Å and in all at 3.87 Å. The spins form alternating (110) layers, 2.7 Å apart.", "This is the lowest state found from eight collinear starts. The list's distances and energies, per Mn, are from rougher runs with fewer k-points, on the structure relaxed from parallel spins. With the two compared states relaxed and with the full k-points, this state lies 68 meV per Mn below parallel spins. The list leaves out further states, from −6.4 up."]}}